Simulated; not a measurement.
{"formula": "Hf2Ta2Ir", "space_group": "I4/mmm", "property": "relaxed structure and formation energy", "method": {"name": "r²SCAN", "program": "dft", "known_error": "On alloys and other crystals with few anions or none in our tests, it missed measured formation enthalpies by 0.05 eV per atom and volumes by 1.5% on average. Its competing phases and elements may have used any of our builds. Put on one zero, their energies agreed within 0.13 meV per atom in nine of ten, but about one magnetic run in fifty ended in another state."}, "notes": ["A learned potential took the relaxation's first steps, and DFT finished it. No distortion of lower symmetry was looked for, except any that an order of spins or orbitals brings, so the crystal may be unstable against one.", "The values with spin–orbit coupling rest on a further run, with no atom moved. All the others leave it out.", "The hull is built from a list of measured and predicted phases of these elements, in the same method. Most of those were relaxed by a learned potential and then loosely by DFT, which in a few left the potential's cell as it was.", "In our tests the cohesive energies of 22 transition metals missed by 0.4 eV per atom on average, and a compound carries its elements' errors in proportion.", "The states at the Fermi level are averaged over about 0.1 eV.", "The formation energy is relative to hcp Hf, bcc Ta and fcc Ir.", "Our list of phases has no other structure of this formula, so none was compared."], "values": {"formation_energy_eV_per_atom": -0.415, "energy_above_hull_meV_per_atom": 81, "cohesive_energy_eV_per_atom": 7.57, "band_gap_eV": 0.0, "states_at_fermi_level_per_eV_per_atom": 0.91, "unenhanced_sommerfeld_coefficient_mJ_per_K2_per_mol_of_atoms": 2.15, "density_g_per_cm3": 16.49, "volume_Å3_per_atom": 18.35, "magnetic_order": "none", "formation_energy_with_spin_orbit_eV_per_atom": -0.416, "band_gap_with_spin_orbit_eV": 0.0, "states_at_fermi_level_with_spin_orbit_per_eV_per_atom": 0.92, "dimensions_of_bonding": 3, "is_polar": false, "nearest_neighbours_Å": {"Ta–Ta": 2.8, "Hf–Ir": 2.84}, "neighbours": {"Hf": "4 Ir at 2.84 Å, 5 Ta (4 at 2.96 and 1 at 3.32 Å) and 5 Hf (1 at 3.21 and 4 at 3.32 Å)", "Ta": "8 Ta (4 at 2.80 and 4 at 3.32 Å), 5 Hf (4 at 2.96 and 1 at 3.32 Å) and 1 Ir at 3.41 Å", "Ir": "8 Hf at 2.84 Å, 4 Ir at 3.32 Å and 2 Ta at 3.41 Å"}, "lowest_mixture_of_other_formulas": [{"formula": "Hf2Ta3Ir", "space_group": "P6_3/mmc", "share_of_atoms": 0.8, "formation_energy_eV_per_atom": -0.416, "structure_is_by_analogy": true}, {"formula": "Hf2Ir", "space_group": "Pnma", "share_of_atoms": 0.2, "formation_energy_eV_per_atom": -0.812, "structure_is_from": "OQMD"}], "energy_above_that_mixture_meV_per_atom": 81}, "structure": {"cell": {"a": 3.319, "c": 16.663}, "sites": [["Hf", "4e", 0, 0, 0.4037], ["Ta", "4e", 0, 0, 0.2044], ["Ir", "2a", 0, 0, 0]], "relaxed_in": "r²SCAN", "before_relaxation": {"source": "a calculated one from the Alexandria database", "space_group": "I4/mmm", "cell": {"a": 3.342, "c": 16.625}, "sites": [["Hf", "4e", 0, 0, 0.404], ["Ta", "4e", 0, 0, 0.2046], ["Ir", "2a", 0, 0, 0]]}}, "notes_on_the_results": {"notes": ["No lower state came from starting with parallel or opposed spins."]}, "run_times": {"relaxation_and_ground_state": ["The learned potential PET-MAD, first guess at the structure, which DFT may not use (5 atoms): 15 s on 4 vCPUs (AMD EPYC).", "r²SCAN single point, 16 runs: from 7 s (5 atoms, 512 k-points, light settings) to 37 s (10 atoms, 256 k-points, spin-polarised, light settings) on 4 vCPUs (AMD EPYC), summing to 4.2 min.", "r²SCAN single point (10 atoms, 288 k-points, spin-polarised, light settings): 12 s on 16 vCPUs (AMD EPYC).", "r²SCAN relaxation (5 atoms, 512 k-points, 6 steps): 16 s on 4 vCPUs (AMD EPYC).", "r²SCAN single point with band energies (5 atoms, 576 k-points, bands at 218 k-points): 17 s on 4 vCPUs (AMD EPYC).", "r²SCAN single point with density of states (5 atoms, 243 k-points, 1,944-point k-mesh for the density of states): 12 s on 4 vCPUs (AMD EPYC).", "r²SCAN+SOC single point with density of states (5 atoms, 243 k-points, 1,944-point k-mesh for the density of states): 14 s on 16 vCPUs (AMD EPYC).", "Together these used 28 vCPU-minutes."]}}